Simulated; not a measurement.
{"formula": "CoFePaO6", "space_group": "P4_2nm", "property": "refractive index and optical absorption", "method": {"name": "r²SCAN+U by independent particles, moved to HSE06's gap, without excitons, local fields, phonons or spin–orbit coupling", "program": "dft", "known_error": "We have no test on magnets, and in our tests on 54 other crystals with direct gaps over 1.2 eV, it missed the refractive index measured below the gap by 3% on average."}, "notes": ["The onsets share the error of HSE06's gap. In our tests on 44 magnetic insulators of 3d metals, HSE06 missed the measured gap, mostly an edge of absorption, by 0.7 eV on average, and was usually too wide.", "The remaining notes are on the crystal's structure and ground state.", "Few compounds of Pa have been made, so a missing competing phase is likelier than usual.", "In our tests on oxides, the gap in r²SCAN with a U missed measured ones by 0.5 eV on average, and was about as often too wide as too narrow.", "r²SCAN+U can choose the wrong magnetic order, or give one to a crystal that really has none."], "caution": "Some of these results are doubtful; see the notes after them.", "values": {"refractive_index_at_long_wavelengths": 2.76, "electronic_permittivity": 7.62, "refractive_index_at_589_nm": 3.16, "refractive_index_at_589_nm_by_polarisation": {"across c": 3.04, "along c": 3.45}, "birefringence_at_long_wavelengths": 0.02, "birefringence_at_589_nm": 0.411, "abbe_number": null, "onset_of_direct_absorption_at_1_per_μm_eV": 1.79, "onset_above_band_gap_eV": 0.11, "onset_of_direct_absorption_at_10_per_μm_eV": 1.96, "direct_absorption_at_589_nm_per_μm": 11, "efficiency_of_an_ideal_solar_cell_0.5_μm_thick_by_direct_absorption_percent": 24.9}, "structure": {"cell": {"a": 4.7, "c": 9.365}, "sites": [["Co", "2a", 0, 0, 0], ["Fe", "2a", 0, 0, 0.3336], ["Pa", "2a", 0, 0, 0.6678], ["O", "4c", 0.1763, 0.1763, 0.1593], ["O", "4c", 0.1977, 0.1977, 0.8501], ["O", "4c", 0.2125, 0.2125, 0.492]], "relaxed_in": "r²SCAN+U (U = 2.3 eV on Co and 2.5 eV on Fe)", "starting_structure": "a calculated one from the Alexandria database"}, "ground_state": {"method": "r²SCAN+U", "program": "dft", "energy_above_hull_meV_per_atom": 171, "magnetic_order": "ferromagnetic"}, "notes_on_the_results": {"notes": ["Every transition is moved up by 1.01 eV, which makes the least direct gap 1.78 eV, as in HSE06. The band gap in HSE06 is 1.68 eV, and without phonons nothing is absorbed between the two.", "The transition across r²SCAN+U's least direct gap, at Γ, is weak: its Kane energy 2|p|²/m is 0.58 eV, as a mean over polarisations (0.88 across c and 0.00 along c). That is summed over the 2 transitions within about 0.03 eV of the lowest. The first transition at that point whose mean Kane energy is 1 eV or more lies 1.35 eV higher.", "Some polarisation reaches 1 per μm at 1.78 eV, and at 2.08 eV all of them do, a spread of 0.30 eV. By axis, it is first reached at 1.78 eV across c and 2.08 eV along c.", "Up to 9 eV, the mean ε₂, smoothed by 0.1 eV, has peaks of 7.4 at 2.5 eV, 7.8 at 4.1 eV, 5.0 at 5.4 eV and 5.0 at 6.9 eV.", "Light of 589 nm lies above the direct gap, so the index there is the real part of a complex one, which we haven't tested and which can change fast with the wavelength. The mean index doesn't rise from 656 nm to 486, where it is 3.52 and 3.05, so it has no Abbe number.", "Sunlight (AM1.5G) offers 23.1 mA/cm² above the band gap of 1.68 eV, of which a film 500 nm thick on a mirror, with no reflection at its front, absorbs 19.7 by direct transitions. With only the radiative loss of a perfect absorber with that gap, a film's efficiency would be 24.9%. That is as uncertain as the absorption near the edge.", "The shift exceeds the gap that it corrects, so the strength of the absorption near the edge is uncertain. Where that absorption is strong, the index is uncertain too, even at long wavelengths. In a magnet one shift for all transitions is crude, and those within an ion's own shell, which colour many such crystals, are missing. If p, d or f levels of Pa form a band edge, spin–orbit coupling mixes them, which can brighten a weak or forbidden transition, though not one that parity forbids, and can shrink the spread between polarisations. r²SCAN+U misplaces the f levels of Pa, so the transitions from or to them are unreliable."]}, "run_times": {"this_property": ["HSE06 single point with band energies, 2 runs (18 atoms, 75 k-points, bands at 5 k-points, spin-polarised): 5.7 to 5.9 min each on 16 vCPUs (Intel Xeon).", "PBEsol+U single point, 6 runs (18 atoms, 18 k-points, spin-polarised): 15 to 36 s each on 4 vCPUs (Intel Xeon), summing to 2.1 min.", "PBEsol+U search for the lowest filling of the orbitals (18 atoms, 18 k-points, spin-polarised, light settings): 2.3 min on 4 vCPUs (Intel Xeon).", "r²SCAN+U single point with independent-particle optics, 2 runs (18 atoms, 256 k-points, spin-polarised): 87 s (1 k-point for the optics, 67 empty bands) and 9.9 min (92 empty bands, k·p interpolation between the k-points) on 16 vCPUs (Intel Xeon).", "Together these used 6.4 vCPU-hours."]}}